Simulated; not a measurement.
{"formula": "Zr2In3", "space_group": "P4/m", "property": "optical response and colour of a metal", "method": {"name": "r²SCAN", "program": "dft", "known_error": "In our tests on 21 metals, its reflectance near 633 nm missed the measured one by 4 percentage points in the median, but by 19 to 28 in copper, TiN and AuAl₂, and in an earlier test by 38 in VN."}, "notes": ["The spectrum is that of independent particles, without local fields or spin–orbit coupling. The free electrons' damping isn't calculated, but taken as 0.1 eV. The transitions between bands are smeared by 0.1 eV, and their lifetimes, which would smooth peaks and dips, are left out.", "A reflectance is a flat surface's at normal incidence, and the colour is that of its mirror reflection in daylight. They and ε are means over polarisations. The film is free-standing and has that mean ε, and the sunlight is AM1.5G. The sphere is far smaller than the wavelength, and a value for a range is a mean over photon energy.", "The lowest plasmon is taken as the first energy at which ε₁ rises through zero with an ε₂ under 2, or under 5 if that zero is sharp. The strongest peak of energy loss can lie far higher. Over 8 eV ε₁ often grazes zero, so the plasmon can be many eV wide, and another zero could have counted. Its energy hasn't been tested against measurement."], "values": {"unscreened_plasma_energy_of_free_electrons_eV": 3.54, "least_unscreened_plasma_energy_over_polarisations_eV": 2.79, "polarisation_of_plasmon_and_onset": "across c", "lowest_plasmon_eV": 13.77, "interband_onset_eV": null, "reflectance_percent": {"450 nm": 52, "550 nm": 51, "633 nm": 51, "650 nm": 52}, "permittivity_at_633_nm": {"ε1": 4.5, "ε2": 21}, "interband_ε2": {"0.5 eV": 48, "0.75 eV": 30, "1 eV": 25, "1.25 eV": 24, "1.5 eV": 23, "2 eV": 20, "3 eV": 17, "5 eV": 11}, "colour_CIELAB": {"L*": 76, "a*": 0, "b*": -1, "C*": 1}, "sunlight_absorbed_by_an_opaque_piece_percent": 46, "daylight_through_a_10_nm_film_percent": 22, "width_of_hyperbolic_range_eV": 0.0, "absorption_of_a_small_sphere_in_water_um2_per_um3": {"400 to 700 nm": 12, "700 to 1350 nm": 5.1}, "mean_interband_ε2_from_800_to_2500_nm": 28}, "structure": {"cell": {"a": 7.035, "c": 4.476}, "sites": [["Zr", "4j", 0.1972, 0.3764, 0], ["In", "1a", 0, 0, 0], ["In", "1d", 0.5, 0.5, 0.5], ["In", "4k", 0.1041, 0.6848, 0.5]], "relaxed_in": "r²SCAN", "starting_structure": "a calculated one, made by putting other elements into a structure from the Materials Project or the Crystallography Open Database and relaxing it with the learned potential PET-OMat"}, "ground_state": {"method": "r²SCAN", "program": "dft", "energy_above_hull_meV_per_atom": 0, "magnetic_order": "none"}, "notes_on_the_results": {"notes": ["The free electrons' plasma energy is 3.54 eV (3.9 across c and 2.8 along c). The plasmon is given for light polarised across c, where the crystal conducts best. That polarisation's ε₁ first rises through zero at 0.98 eV, but with an ε₂ of 26 that is too damped to count as a plasmon. The lowest zero that is sharp, or has little loss, is the plasmon at 13.77 eV.", "For light polarised across c, the ε₂ of the transitions between bands is already over 1 at 0.3 eV, the lowest energy that is looked at, so no onset is given. A clear window, in which it stays under 1 just above the plasmon, is looked for only where the plasmon lies under 5 eV.", "At 633 nm, depending on the polarisation, it reflects 52% across c and 49% along c, a contrast of 3 points.", "The absorption of a small sphere of it in water has no strong, clear peak between 0.5 and 5 eV, but rises to 47 μm² per μm³ by 5 eV. The sphere's plasmon needs ε₁ near −3.5 and a small ε₂.", "From 3.18 eV to 4.29 eV, ε₁ is negative for one polarisation and positive for another, and that is the widest of several such stretches. But to count as hyperbolic it has to be larger in size than ε₂ in both, and no such range is 0.05 eV wide. Within that stretch it comes nearest at 4.04 eV, where ε is −3.0 + 13i across c and 2.2 + 12i along c."]}, "run_times": {"this_property": ["r²SCAN single point with independent-particle optics (10 atoms, 252 k-points, 83 empty bands, k·p interpolation between the k-points): 47 min on 4 vCPUs (AMD EPYC)."]}}